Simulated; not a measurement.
{"film": "amorphous In–Ga–Zn oxide (In:Ga:Zn = 5:1:3)", "defect": "one added H", "method": "Plane-wave PAW DFT in VASP 6.6.1, with the potentials In_d, Ga_d_GW, Zn, O and H, at 450 eV, in a periodic amorphous cell of about 72 metal atoms, made self-consistent at the one k-point (¼, ¼, ¼). Each run begins with a rough one in PBEsol, which in a charged cell gives a BRMIX warning, as it starts from neutral atoms. Every run is a single point at a structure that r²SCAN relaxed in our DFT code, in a cell that a learned potential had quenched. A defect's structure is a minimum from a search about one site. It needn't be the lowest there, nor its charge the stable one. The cell has one defect for about 100 O, and a uniform background cancels any charge. Its O are matched to the perfect film's by the least movement, which also names any vacant site, and a distance from the defect is from the nearest of that site and its H. r²SCAN and LAK are meta-GGAs, and HSE06 is a screened hybrid. A quadrupole coupling, as NMR sees it, is C_Q = eQV_zz/h, where V_zz is the largest principal value in size of the electric field gradient at the nucleus, with the atoms at rest and no spin. η is that tensor's asymmetry, from 0 to 1, and near 1 the sign of C_Q means little. Q is 2.85783 for ²H, −25.58 for ¹⁷O, 772 for ¹¹⁵In, 107 for ⁷¹Ga and 122 for ⁶⁷Zn, in mb (Pyykkö, Mol. Phys. 116, 1328, 2018), the last good to 8%. The cores are frozen, so their polarisation is left out. The atoms described are any H, any hydroxyl's O, the nearest metal to any H on metal and, where electrons are trapped, the nearby metal or pair of metals whose spheres gain most s electrons in r²SCAN. Beside an H, those must also match the metals that hold the electrons in our DFT code. If that leaves no O or no metal, the most changed one is added, which is that within 4 Å whose 1s level the defect moves most, up or down. In, Ga and Zn count as bonded to O within 2.65, 2.35 and 2.5 Å, and to H within 2.45, 2.2 and 2.25, and H to O within 1.3.", "film's_making": "The film is modelled by 6 cubic, periodic and stoichiometric cells of 168 atoms, with no surface and no hydrogen of their own. A learned potential cooled each from a melt, at 10 K/ps from 1,900 to 700 K, at no pressure. 2 more of this film's cells were dropped for beginning to crystallise. r²SCAN relaxed the cells to zero pressure, though a cube keeps a shear stress of about 1 GPa, and aged them: it put a vacancy (neutral, and +2) or a proton at each O, or a hydride beside each metal atom, relaxed, undid that and relaxed again, and kept any form that was over 0.04 eV lower with no O–O or metal–metal bond. A wider search can still find lower ones. A sputtered or ALD film isn't made so, and its structure may differ.", "known_errors": "Against PySCF's r²SCAN with all electrons in 11 small molecules, the gradients at In, Ga and Zn were on average 10 to 12% too small with the usual potentials, and 2 to 4% with semicore ones, which free the next s and p shells. With either they were about 4% too small at O, and 3% too large at H. In four cells of amorphous InGaZnO₄, semicore potentials raised In's by 10%, Ga's by 9% and Zn's by 4%. No value here is corrected for that. In five defects' cells with the usual potentials, a cutoff of 600 eV or four k-points moved an element's in r²SCAN by under 1% on average. No larger cell was tried, and no second code has repeated a film.", "lab_check": "Against seven measured couplings of Zn, Ga and O in crystalline oxides and hydroxides, r²SCAN's median miss was 20%, which misses our bar of 15%, LAK's 20% and HSE06's 18%. r²SCAN's were 20 to 26% too small at three Ga, 43% at the one Zn, and up to 17% too large at three O. With semicore potentials, which we tried afterwards, its median miss was 18%. We found none at In or H, or in a film.", "series": "Quadrupole couplings: added H atoms in amorphous In–Ga–Zn oxide (In:Ga:Zn = 5:1:3)", "cell": {"name": "cell 4, site 101", "atoms_with_no_defect": "In40 Ga8 Zn24 O96", "side_Å": 13.02, "film's_density_g/cm³": 6.31}, "charge": "−1", "hydrogen_is": "a hydroxyl", "atoms_within_4_Å_of_the_defect_or_described_below,_by_their_numbers_in_this_cell,_xyz_in_Å": "H 168: 0.00 0.00 0.00; O 124: -0.59 -0.44 0.67; O 77: 0.88 0.99 -0.98; Ga 44: 0.17 -0.07 -2.37; In 13: 0.10 0.65 2.36; O 166: -1.71 0.02 -2.06; In 32: -2.52 -0.92 -0.15; O 156: 2.30 0.28 1.53; O 91: 0.72 -1.76 -2.02; O 101: -0.21 2.50 1.32; Ga 45: 0.57 2.78 -0.38; In 2: -0.10 -2.59 1.34; In 16: 2.91 0.52 -0.53; O 82: -1.54 -2.83 -0.06; Zn 56: -2.07 1.94 -1.78; O 132: 0.50 -1.44 3.06; O 143: 1.94 -2.81 0.84; O 152: -0.98 3.50 -1.07; O 75: -3.47 0.02 1.62; O 137: -3.24 2.08 -0.20; Ga 40: -5.06 -1.45 -0.76", "about_this_form": ["This form is a minimum in r²SCAN, but not in HSE06. Relaxing it in HSE06 in our DFT code led to another structure, with a move of 0.6 Å. All values here, HSE06's included, are at r²SCAN's structure.", "A wider search in r²SCAN has since found a lower form at this site and charge.", "Its H is bonded as at charge +1, and metals nearby trap the two further electrons. Except in Ga-rich films with no In, such forms nearly always lie over their site's form at +1 in HSE06, even with the Fermi level at the conduction edge.", "The film doesn't go back once this defect is undone, so its changes include a lasting rearrangement."], "nuclei": [{"nucleus": "²H of atom 168", "is": "a hydroxyl's H", "neighbours_(and_how_many_O_each_metal_has)": "nearest O at 0.992 and 1.65 Å; its O has In at 2.13 Å (6 O), In at 2.15 Å (4 O), In at 2.31 Å (5 O)", "C_Q_MHz": {"r²SCAN": 0.208, "LAK": 0.206, "HSE06": 0.209}, "η": {"r²SCAN": 0.1, "LAK": 0.1, "HSE06": 0.1}}, {"nucleus": "¹⁷O of atom 124", "is": "a hydroxyl's O", "neighbours_(and_how_many_O_each_metal_has)": "In at 2.13 Å (6 O), In at 2.15 Å (4 O), In at 2.31 Å (5 O); H at 0.992 Å", "from_the_defect_Å": 0.99, "in_the_perfect_film": "In at 2.03 Å (5 O), In at 2.05 Å (6 O), In at 2.11 Å (6 O)", "moved_from_there_Å": 0.4, "in_the_perfect_film_in_r²SCAN": {"C_Q_MHz": 5.86, "η": 0.68}, "C_Q_MHz": {"r²SCAN": -4.42, "LAK": -4.73, "HSE06": -4.42}, "η": {"r²SCAN": 0.72, "LAK": 0.6, "HSE06": 0.78}}, {"nucleus": "¹¹⁵In of atom 32", "is": "a metal with a share of the trapped electrons", "neighbours": "O at 2.15, 2.15, 2.22 and 2.28 Å; nearest metal Ga at 2.67 Å", "from_the_defect_Å": 2.69, "in_the_perfect_film": "O at 2.05, 2.11, 2.15, 2.16, 2.25 and 2.46 Å; nearest metal Zn at 2.91 Å", "moved_from_there_Å": 1.29, "s_electrons_gained_in_r²SCAN": 0.13, "in_the_perfect_film_in_r²SCAN": {"C_Q_MHz": 164, "η": 0.39}, "C_Q_MHz": {"r²SCAN": -292, "LAK": -305, "HSE06": -314}, "η": {"r²SCAN": 0.58, "LAK": 0.55, "HSE06": 0.56}}, {"nucleus": "⁷¹Ga of atom 40", "is": "a metal with a share of the trapped electrons", "neighbours": "O at 1.85, 1.89 and 1.90 Å; nearest metal In at 2.67 Å", "from_the_defect_Å": 5.32, "in_the_perfect_film": "O at 1.84, 1.84, 1.86 and 1.87 Å; nearest metal Zn at 2.99 Å", "moved_from_there_Å": 0.12, "s_electrons_gained_in_r²SCAN": 0.08, "in_the_perfect_film_in_r²SCAN": {"C_Q_MHz": -10.7, "η": 0.47}, "C_Q_MHz": {"r²SCAN": 22.5, "LAK": 22.4, "HSE06": 23.1}, "η": {"r²SCAN": 0.43, "LAK": 0.46, "HSE06": 0.46}}], "other_atoms_within_4_Å": {"columns": "the atom (and its neighbours), its distance from the defect in Å, C_Q in MHz in the perfect film in r²SCAN, the same here in r²SCAN, LAK and HSE06, and η here in r²SCAN", "rows": ["O 77 (InGa2) 1.65 6.49 4.92 4.67 5.09 0.48", "Ga 44 (4 O) 2.38 -20.6 16.9 16.8 17.4 0.74", "In 13 (6 O, was 5 O) 2.45 -211 -129 -127 -134 0.74", "O 166 (InGaZn2) 2.67 2.09 3.11 2.91 3.19 0.55", "O 156 (In4) 2.78 -1.04 -1.50 -1.34 -1.63 0.59", "O 91 (In2Ga, was In3Ga) 2.78 3.15 5.22 4.85 5.45 0.30", "O 101 (In2GaZn) 2.83 3.82 4.09 3.91 4.29 0.20", "Ga 45 (4 O) 2.86 -16.2 -17.3 -17.3 -18.1 0.86", "In 2 (5 O, was 6 O) 2.92 192 -279 -277 -295 0.12", "In 16 (5 O) 3.01 187 152 151 162 0.69", "O 82 (In3) 3.22 -4.00 5.83 5.36 6.08 0.22", "Zn 56 (4 O) 3.35 13.1 12.7 13.0 12.9 0.76", "O 132 (In4, was In3Zn) 3.42 -1.39 -2.03 -1.92 -2.11 0.81", "O 143 (In4) 3.51 2.14 2.67 2.48 2.85 0.51", "O 152 (InGaZn2) 3.79 2.61 2.57 2.46 2.58 0.69", "O 75 (In2GaZn, was InGa2) 3.83 4.71 3.77 3.51 3.88 0.62", "O 137 (In2Zn2) 3.85 -1.93 1.88 1.80 1.90 0.77"]}, "run_times": ["r²SCAN ground state, with core levels and field gradients, in VASP, 2 runs (168 to 169 atoms): 537 to 646 s each on 16 vCPUs (AMD EPYC, Intel Xeon).", "LAK ground state, with core levels and field gradients, in VASP (169 atoms): 848 s on 16 vCPUs (Intel Xeon).", "HSE06 ground state, with core levels and field gradients, in VASP (169 atoms): 2,799 s on 16 vCPUs (Intel Xeon)."]}